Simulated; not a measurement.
{"formula": "Pd2IrTe6", "space_group": "P-31m", "property": "electric field gradients and quadrupole couplings", "method": {"name": "r²SCAN+rVV10", "program": "our DFT code", "known_error": "These runs use's own PAW data, which differ from the ground state's."}, "notes": ["The gradients are for atoms at rest. Vzz is the tensor's principal value of largest size. A coupling is the size of eQVzz/h, for the isotope's tabulated quadrupole moment Q (Stone, IAEA, INDC(NDS)-0833, 2021).", "Spin–orbit coupling is left out, which can move the gradients at and beside Ir and Te. In our tests it moved some heavy elements' by next to nothing, and Bi's in Bi₂Se₃ by over half."], "caution": "Some of these results are doubtful; see the notes after them.", "values": {"sites": {"Pd": {"Vzz_1e21_V_per_m2": 2.16, "asymmetry": 0.0, "isotope": "105Pd", "quadrupole_coupling_size_MHz": 34.5, "highest_NQR_line_MHz": 10.3}, "Ir": {"Vzz_1e21_V_per_m2": 7.43, "asymmetry": 0.0, "Vzz_axis": "along c", "isotope": "191Ir", "quadrupole_coupling_size_MHz": 147, "highest_NQR_line_MHz": 73.3}, "Te": {"Vzz_1e21_V_per_m2": 12.4, "asymmetry": 0.94}}}, "structure": {"cell": {"a": 6.968, "c": 5.233}, "sites": [["Pd", "2c", "1/3", "2/3", 0], ["Ir", "1a", 0, 0, 0], ["Te", "6k", 0.3266, 0, 0.2596]], "relaxed_in": "r²SCAN+rVV10", "starting_structure": "a guess, made by putting other elements into another crystal's structure, and relaxing or resizing it with learned potentials"}, "ground_state": {"method": "r²SCAN+rVV10", "program": "our DFT code", "energy_above_hull_meV_per_atom": 0, "magnetic_order": "none"}, "notes_on_the_results": {"notes": ["By Löwdin's projections in our DFT code, Ir's d orbitals hold 8.13 electrons, and dxy + dx²−y² − (dxz + dyz)/2 − dz² is −0.02, with z along the axis of Vzz. These counts move charge from anions to cations, so they compare only between sites with like neighbours, and to about 0.03 electron. A positive imbalance makes Vzz more positive, but uneven p orbitals, which aren't counted, often outweigh it.", "The gradient at Pd is what is left of large parts that cancel. In our repeats of gradients over 0.3 × 10²¹ V/m² that passed our other checks, our DFT code's and VASP's sizes differed by over a quarter at 3 of 36 sites of Pd.", "The gradient at Ir is less sure than the known error says.", "At Pd and Te, a coarser mesh of k-points may change the gradient by up to a quarter, or by 0.04 × 10²¹ V/m² where it is small.", "Where the asymmetry is near 1, Vzz's sign and axis say little."]}, "run_times": {"this_property": ["Our DFT code, r²SCAN+rVV10 single point with electric field gradients (9 atoms, 2,304 k-points): 79 s on 4 vCPUs (Intel Xeon).", "Our DFT code, r²SCAN+rVV10 single point with electric field gradients on a coarser k-mesh as a check (9 atoms, 972 k-points): 64 s on 4 vCPUs (Intel Xeon).", "Our DFT code, r²SCAN+rVV10 single point (9 atoms, 490 k-points): 12 s on 16 vCPUs (AMD EPYC).", "Together these used 13 vCPU-minutes."]}}